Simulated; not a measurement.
{"formula": "Cd2SnO4", "space_group": "Pbam", "property": "the gap in a hybrid whose exact exchange follows the crystal's screening at every distance", "method": {"name": "a range-separated dielectric-dependent hybrid, starting from the crystal as relaxed in r²SCAN", "program": "dft", "run_in": "DD-RSH-CAM with spin–orbit coupling", "in_general": "DD-RSH-CAM (Chen et al., 2018, Phys. Rev. Materials 2, 073803) has full exact exchange at short range, and at long range a share 1/ε∞, by r²SCAN. Elements beyond Ni bring spin–orbit coupling, except beside some lanthanides. Zero-point motion is omitted. On 37 semiconductors without O or Cu, at measured cells, its mean error was 0.16 eV, and plain HSE06's 0.22. Many oxides' gaps are 0.5 to 1 eV too wide. The DFT code gives the permittivity, the screening and the levels. Our own scripts fit the range, and find the band edges, taking levels between the k-mesh's points from a like hybrid of shorter range."}, "notes": ["The DFT code calculated the crystal as relaxed in r²SCAN, with no atom moved, and made its orbitals self-consistent in the dielectric-dependent hybrid DD-RSH-CAM. Here its share of exact exchange falls from 100% at short range to 21.2% at long range, and the rest is PBE's. The share is half way down when two electrons are 0.34 Å apart."], "structure": {"cell": {"a": 5.586, "b": 9.935, "c": 3.2}, "sites": [["Cd", "4g", 0.06, 0.3233, 0], ["Sn", "2b", 0, 0, 0.5], ["O", "4g", 0.2343, 0.0408, 0], ["O", "4h", 0.1361, 0.8082, 0.5]], "relaxed_in": "r²SCAN", "starting_structure": "a measured one from the Crystallography Open Database"}, "values": {"band_gap_by_DD-RSH-CAM_in_eV": 2.96, "excess_of_the_least_direct_gap_over_the_band_gap_by_DD-RSH-CAM_in_eV": 0.06, "electronic_permittivity_by_r²SCAN": 4.72, "inverse_range_of_the_screening_in_Å⁻¹": 1.42}, "notes_on_the_results": {"notes": ["The share at long range is the inverse of the electronic permittivity, which by perturbation theory in r²SCAN is 4.72, the mean of the principal values 4.68, 4.72 and 4.76.", "The inverse range, μ = 1.42 Å⁻¹, is fitted to the screening, as calculated at 742 wavevectors in the random-phase approximation on r²SCAN's bands.", "Band gap in DD-RSH-CAM, with spin–orbit coupling: 2.96 eV, indirect, from the zone-boundary point k = (0, 0, 0.5) to Γ. The least direct gap is 3.02 eV, at Γ. Without the coupling the band gap is 2.97 eV. The change that the coupling makes was found on a coarser k-mesh. Here k is in the reciprocal axes of the conventional cell."]}, "run_times": {"this_calculation": ["r²SCAN DFPT permittivity and Born charges with their ground state (14 atoms, 120 k-points, further k-points of its own for the field's response): 5.5 min on 4 vCPUs (Intel Xeon 6975P-C).", "RPA@r²SCAN dielectric matrix at one q-point with its ground state (14 atoms, 4 k-points, 741 empty bands, 150 eV screening cutoff): 13 s on 16 vCPUs (AMD EPYC).", "DD-RSH-CAM single point, 2 runs (14 atoms): 67 s (72 k-points) and 87 s (135 k-points) on 16 vCPUs (Intel Xeon).", "DD-RSH-CAM's screened stand-in single point with band energies, 2 runs (14 atoms): 2.4 min (72 k-points, bands at 4 k-points) and 3.5 min (135 k-points, bands at 7 k-points) on 16 vCPUs.", "r²SCAN+SOC single point with band energies (14 atoms, 36 k-points, with a search for the band edges over many further k-points): 17 s on 16 vCPUs (AMD EPYC).", "DD-RSH-CAM+SOC single point (14 atoms, 72 k-points): 7.9 min on 16 vCPUs (AMD EPYC).", "DD-RSH-CAM's screened stand-in+SOC single point with band energies (14 atoms, 72 k-points, bands at 1 k-point): 7.7 min on 32 vCPUs (Intel Xeon).", "Together these used 9.0 vCPU-hours."]}}